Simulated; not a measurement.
{"formula": "RbAgScCl5", "space_group": "C2/c", "property": "Bader charges", "method": {"name": "r²SCAN+rVV10, with Bader's analysis of the density", "program": "our DFT code", "known_error": "In our tests on over 100 crystals, our DFT code's and VASP's mean charges of an element differed by 0.01 e in the median, and by about 0.3 e at most, in perchlorates, where our DFT code's match a calculation with all the electrons."}, "notes": ["A Bader charge is not an oxidation state: in a salt it's usually smaller, and in an alloy it also counts how the atoms share the space.", "Our own script averages the atoms' charges, and gives any maximum of the density on a bond between two like atoms of a non-metal or metalloid to those atoms.", "The remaining notes are on the crystal's structure and ground state.", "r²SCAN+rVV10 puts Cu's and Ag's filled d levels too high, so such a compound's gap is typically 1 to 2 eV too narrow, and can close."], "structure": {"cell": {"a": 8.108, "b": 11.925, "c": 9.434, "beta": 105.73}, "sites": [["Rb", "4e", 0, 0.3477, 0.25], ["Ag", "4e", 0, 0.6675, 0.25], ["Sc", "4a", 0, 0, 0], ["Cl", "4e", 0, 0.071, 0.25], ["Cl", "8f", 0.1003, 0.1892, 0.5867], ["Cl", "8f", 0.1965, 0.4406, 0.9646]], "relaxed_in": "r²SCAN+rVV10", "starting_structure": "a calculated one from the Alexandria database"}, "values": {"mean_charges_e": {"Rb": 0.88, "Ag": 0.61, "Sc": 2.02, "Cl": -0.7}, "mean_basin_volumes_Å3": {"Rb": 27.9, "Ag": 24.1, "Sc": 9.6, "Cl": 31.5}}, "ground_state": {"method": "r²SCAN+rVV10", "program": "our DFT code", "energy_above_hull_meV_per_atom": 44, "magnetic_order": "none"}, "run_times": {"this_property": ["Our DFT code, r²SCAN+rVV10 single point with Bader charges (16 atoms, 100 k-points): 19 s on 16 vCPUs (Intel Xeon)."]}}